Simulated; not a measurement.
{"formula": "Zr3Rh2Zn", "space_group": "P4/mmm", "property": "electric field gradients and quadrupole couplings", "method": {"name": "r²SCAN", "program": "dft", "known_error": "In our tests on 74 crystals, 83 quadrupole couplings of various elements lay typically 10% from the measured ones, and within 25% four times in five, though small ones can be far off."}, "notes": ["The gradients are for atoms at rest. Vzz is the tensor's principal value of largest size. A coupling is the size of eQVzz/h, for the isotope's tabulated quadrupole moment Q (Stone, IAEA, INDC(NDS)-0833, 2021). A site's number counts its element's sites in the structure's order."], "caution": "Some of these results are doubtful; see the notes after them.", "values": {"sites": {"Zr1": {"Vzz_1e21_V_per_m2": 2.22, "asymmetry": 0.0, "isotope": "91Zr", "quadrupole_coupling_size_MHz": 9.44, "highest_NQR_line_MHz": 2.83}, "Zr2": {"Vzz_1e21_V_per_m2": 0.2, "asymmetry": 0.0, "isotope": "91Zr", "quadrupole_coupling_size_MHz": 0.846, "highest_NQR_line_MHz": 0.254}, "Rh": {"Vzz_1e21_V_per_m2": -3.72, "asymmetry": 0.0}, "Zn": {"Vzz_1e21_V_per_m2": 1.8, "asymmetry": 0.0, "Vzz_axis": "along c (towards a neighbouring Rh)", "isotope": "67Zn", "quadrupole_coupling_size_MHz": 5.3, "highest_NQR_line_MHz": 1.59}}}, "structure": {"cell": {"a": 3.36, "c": 9.491}, "sites": [["Zr", "1a", 0, 0, 0], ["Zr", "2g", 0, 0, 0.3283], ["Rh", "2h", 0.5, 0.5, 0.1658], ["Zn", "1d", 0.5, 0.5, 0.5]], "relaxed_in": "r²SCAN", "starting_structure": "a calculated one from the Alexandria database"}, "ground_state": {"method": "r²SCAN", "program": "dft", "energy_above_hull_meV_per_atom": 48, "magnetic_order": "none"}, "notes_on_the_results": {"notes": ["At Zr1, Zr2 and Rh, a coarser mesh of k-points may change the gradient by up to a quarter, or by 0.04 × 10²¹ V/m² where it is small."]}, "run_times": {"this_property": ["r²SCAN single point with electric field gradients (6 atoms, 3,468 k-points): 11 s on 16 vCPUs (AMD EPYC).", "r²SCAN single point with electric field gradients (6 atoms, 1,800 k-points): 23 s on 4 vCPUs (AMD EPYC).", "Together these used 4.5 vCPU-minutes."]}}